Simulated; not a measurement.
{"material": "amorphous B₆₁C₂₁N₁₈ at 2.033 g/cm³", "nominal_atomic_percent": {"B": 61.0, "C": 21.0, "N": 18.0}, "how_its_cells_were_made": "Learned potentials (NEPs) cooled 6 melts of about 100 atoms (starting temperature 3200 to 3700 K) at 7 to 32 K/ps, at the stated density. Of several coolings of each, the amorphous one of lowest energy was annealed by the learned potential PET-MAD. The amorphous ones were 6 from NEP89. VASP, in r²SCAN+rVV10 without spin, then relaxed each glass's atoms at 0 K. Springs hindered gas molecules from forming while it was hot. The density is an input. So fast a quench leaves far more dangling bonds than a real film has, and the composition may really crystallise or unmix.", "cell": "Number 4 of 6. One cell's values scatter about the glass's.", "atoms_in_the_cell": {"B": 62, "C": 21, "N": 18}, "structure": {"method": "A learned potential's quench, last relaxed in r²SCAN+rVV10 by our DFT code.", "cubic_cell_side_angstrom": 9.863, "positions_angstrom": {"B": [[6.55, 7.99, 9.29], [7.88, 8.85, 7.91], [3.07, 4.41, 4.86], [2.41, 9.73, 6.15], [4.08, 1.24, 5.11], [4.41, 2.57, 1.0], [9.06, 2.94, 5.56], [3.9, 7.17, 8.77], [5.47, 3.79, 2.94], [4.35, 9.86, 1.13], [6.92, 5.13, 4.69], [9.36, 2.12, 9.47], [4.62, 4.33, 6.48], [9.62, 4.7, 1.1], [5.81, 6.21, 2.68], [1.81, 4.77, 1.31], [6.57, 2.46, 5.04], [7.76, 5.36, 6.19], [2.87, 2.55, 8.82], [5.33, 8.7, 3.02], [6.2, 4.88, 8.15], [8.06, 9.02, 6.23], [7.64, 8.91, 0.76], [1.95, 6.04, 0.17], [1.68, 1.46, 6.36], [0.92, 8.58, 0.71], [7.84, 3.41, 3.19], [2.86, 0.75, 0.71], [7.05, 7.61, 4.33], [5.3, 7.74, 0.82], [9.43, 7.11, 5.37], [1.73, 7.18, 6.62], [6.05, 9.71, 8.54], [9.29, 2.21, 2.89], [9.22, 0.55, 2.97], [8.77, 9.16, 1.97], [1.19, 2.89, 7.12], [9.22, 2.72, 1.17], [2.62, 2.09, 4.97], [8.31, 7.92, 9.3], [6.49, 0.1, 4.79], [1.62, 0.66, 4.81], [0.7, 3.29, 1.83], [4.8, 1.32, 3.29], [0.34, 5.08, 6.46], [8.78, 9.54, 4.35], [5.53, 4.55, 0.6], [5.85, 9.3, 0.32], [1.22, 8.88, 4.88], [7.08, 2.42, 0.38], [2.24, 5.07, 8.04], [7.79, 1.9, 7.62], [0.56, 9.52, 2.15], [4.4, 0.08, 8.21], [7.07, 0.69, 0.09], [0.67, 3.95, 3.59], [0.23, 0.71, 9.76], [2.97, 3.18, 2.79], [8.37, 4.47, 8.67], [5.01, 2.75, 8.48], [3.36, 1.37, 6.56], [8.6, 9.71, 9.35]], "C": [[2.62, 8.44, 7.07], [5.55, 2.99, 0.12], [3.55, 8.57, 8.09], [1.43, 0.14, 0.79], [0.8, 7.2, 0.17], [8.15, 2.91, 8.79], [9.17, 5.31, 9.67], [2.21, 3.51, 4.13], [9.4, 6.78, 9.62], [6.52, 3.71, 4.09], [0.63, 9.79, 3.82], [7.45, 0.52, 8.33], [7.85, 1.95, 6.01], [3.94, 1.64, 8.04], [7.91, 0.46, 5.47], [0.63, 4.87, 2.35], [9.2, 3.31, 4.06], [2.96, 2.36, 0.48], [5.58, 1.3, 4.64], [5.4, 6.88, 9.38], [2.22, 3.2, 1.47]], "N": [[4.46, 2.68, 2.57], [5.28, 3.86, 7.54], [9.12, 5.86, 5.9], [5.47, 4.92, 2.04], [7.88, 2.97, 1.77], [8.35, 8.07, 4.95], [5.75, 5.47, 9.41], [7.47, 5.1, 7.56], [4.71, 0.07, 2.54], [2.12, 3.6, 8.07], [5.26, 7.48, 2.22], [1.51, 5.78, 6.98], [6.69, 6.29, 3.85], [6.15, 8.7, 4.19], [2.99, 6.0, 8.97], [0.89, 7.65, 5.5], [4.05, 5.01, 5.5], [0.14, 3.65, 6.5]]}}, "density": {"method": "It's an input.", "g_per_cm3": 2.03}, "pressure": {"method": "The static pressure at that density, in r²SCAN+rVV10 by our DFT code.", "known_error": "It was within 1.5 GPa of VASP's in 19 films. It depends on the quench, and isn't a prediction of a deposited film's stress.", "gpa": -3.8}, "thermal_conductivity": {"method": "Calculated by the harmonic theory of Allen and Feldman, in r²SCAN+rVV10 without spin, by our plane-wave PAW DFT code. That relaxed the cell's atoms again at its volume, to 0.003 eV/Å, and found its force constants by perturbation theory, at 500 eV and the k-point (¼, ¼, ¼). They were interpolated to 4×4×4 wavevectors, with the long-ranged forces of the Born charges. A mode's diffusivity sums its couplings to the others by the heat flux, and we gave that sum's delta function a Gaussian's standard deviation of 2.2 meV, which is four spacings of the lower half of the modes. The modes have Bose–Einstein statistics, and the structure is frozen at every temperature. Anharmonicity, the long free paths of sound waves, any electrons' heat and a film's interfaces are left out.", "known_error": "It failed its check, and can read far too low. For 17 films of silicon nitride, silicon and carbon at room temperature, it gave a median 0.7 of the measured value, and 0.4 to 1.0 for eight in ten. It told them apart no better than one constant does. Hydrogenated silicon came out at a third of the measured value, and a bulk diamond-like carbon at under a tenth. Three carbon films read 0.8 to 1.5 at room temperature, and 0.4 to 0.9 at 100 K.", "cautions": ["Some of these results are doubtful; see the notes after them."], "at_300_k_w_per_m_k": 1.45, "along_x_y_and_z_at_300_k_w_per_m_k": [1.26, 1.8, 1.3], "by_temperature_w_per_m_k": {"100 K": 0.423, "150 K": 0.726, "200 K": 1.01, "250 K": 1.25, "300 K": 1.45, "400 K": 1.74, "500 K": 1.92, "600 K": 2.05}, "notes_on_the_results": {"cautions": ["In this cell, halving or doubling the Gaussian changes the value at 100 K by 16%."]}}, "dielectric_response": {"method": "Perturbation theory in r²SCAN+rVV10 by our DFT code, on a shifted 2×2×2 mesh, with the ions' part from the harmonic modes at Γ. One soft mode can dominate that part in a cell.", "known_error": "These weren't checked against measurements, and defect levels in a quenched cell's gap can inflate them. In 16 cells the electronic constant was a median 7% above that of a method in VASP, and the static one 11%.", "electronic_dielectric_constant": 7.23, "static_dielectric_constant": 10.1, "mean_born_charges_e": {"B": 1.16, "C": -1.49, "N": -2.26}}, "run_times": ["r²SCAN+rVV10 relaxation, perturbation theory with a field and Allen–Feldman sums in our DFT code (101 atoms): 425 s on 16 vCPUs (AMD EPYC)."]}